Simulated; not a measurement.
{"formula": "InAs", "space_group": "F-43m", "property": "relaxed structure and ground state", "method": {"name": "r²SCAN0", "program": "dft", "in_general": "The crystal is relaxed with density functional theory in a plane-wave PAW code, using r²SCAN0, a hybrid of r²SCAN with a quarter of exact exchange, with spin. DFT starts from a learned potential's guess (PET-MAD or PET-OMat) where that lies near the starting structure, and from the starting structure too where the guess goes far. A few collinear magnetic orders are tried wherever a moment survives, and the relaxation keeps the starting symmetry unless such an order lowers it. All this is at 0 K, for perfectly ordered crystals, without zero-point energy, spin–orbit coupling, a Hubbard U or long-range dispersion forces. Here r²SCAN relaxes each crystal first and searches its magnetic orders. r²SCAN0 then relaxes it again on a coarser k-mesh, and its energy is corrected to the usual mesh by the change that r²SCAN shows between the two. In HSE06, where we tested it, that leaves an error of about 2 meV per atom in an insulator, and up to 20 in a metal. Where both functionals give a crystal no moments and a gap of over 0.15 eV, and r²SCAN shows that the coarser mesh displaces its structure, that is corrected in the same way.", "caveats": ["r²SCAN0 is meant for wide gaps. In our tests, those that it put under 5 eV were 0.8 eV too wide on average."]}, "values": {"volume_Å3_per_atom": 27.91, "density_g_per_cm3": 5.64, "formation_energy_eV_per_atom": -0.466, "band_gap_eV": 1.26, "least_direct_gap_eV": 1.26, "magnetic_order": "none"}, "structure": {"cell": {"a": 6.067}, "sites": [["In", "4a", 0, 0, 0], ["As", "4c", 0.25, 0.25, 0.25]], "relaxed_in": "r²SCAN0", "starting_structure": "a measured one from the Crystallography Open Database", "before_relaxation": {"space_group": "F-43m", "cell": {"a": 6.048}, "sites": [["In", "4a", 0, 0, 0], ["As", "4c", 0.25, 0.25, 0.25]]}}, "measured": ["Measured at an unlisted temperature: a = 6.048 Å (Iandelli, Gazzetta Chimica Italiana 71, 58, 1941; COD 1537448). Cells that old were often given in kX units, and so may be 0.2% too short. The relaxed volume is 0.9% larger."], "notes_on_the_results": {"notes": ["Relaxed InAs: space group F-43m, 2 atoms in the primitive cell, 27.91 Å³ per atom, 5.64 g/cm³", "Neighbours: In has 4 As at 2.63 Å [InAs₄ tetrahedron]. As has 4 In at 2.63 Å.", "Formation energy: −0.466 eV per atom, from tetragonal In (space group I4/mmm) and grey As (space group R-3m).", "Magnetism: no moments.", "r²SCAN had relaxed the crystal to 28.50 Å³ per atom.", "Band gap (r²SCAN0): 1.26 eV, direct, at Γ. On this structure r²SCAN's gap is 0.20 eV, and direct. r²SCAN0 is meant for wide gaps. In our tests, those that it put under 5 eV were 0.8 eV too wide on average."]}, "run_times": {"this_calculation": ["The learned potential PET-MAD, first guess at the structure, which DFT may not use (2 atoms): 10 s on 4 vCPUs (AMD EPYC).", "r²SCAN single point, 5 runs (2 atoms): from 2 s (1,024 k-points, light settings) to 10 s (6×6×6 k-mesh, spin-polarised) on 4 vCPUs (Intel Xeon), summing to 22 s.", "r²SCAN relaxation, 2 runs (2 atoms): 20 s (12×12×12 k-mesh, 4 steps) and 32 s (16×16×16 k-mesh, 2 steps) on 4 vCPUs (Intel Xeon).", "r²SCAN0 relaxation (2 atoms, 9×9×9 k-mesh, 4 steps): 83 s on 16 vCPUs (Intel Xeon).", "r²SCAN single point with band energies, 3 runs (2 atoms, 7×7×7 k-mesh): from 1 s (bands at 2 k-points) to 3 s (bands at 83 k-points) on 4 vCPUs (Intel Xeon), summing to 6 s.", "r²SCAN0 single point (2 atoms, 7×7×7 k-mesh): 7 s on 16 vCPUs (Intel Xeon).", "r²SCAN0 single point with band energies (2 atoms, 7×7×7 k-mesh, bands at 1 k-point): 9 s on 16 vCPUs (Intel Xeon).", "Together these used 32 vCPU-minutes."]}}